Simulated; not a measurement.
{"formula": "BaEuAg2Te2F2", "space_group": "P4mm", "property": "refractive index and optical absorption", "method": {"name": "r²SCAN by independent particles, moved to HSE06's gap, without excitons, local fields, phonons or spin–orbit coupling", "program": "dft", "known_error": "In our test on PbTe, whose gap spin–orbit coupling nearly closes, this method falsely made it a solar cell of 28% efficiency."}, "notes": ["Spin–orbit coupling, which is left out, may change the gap and this spectrum.", "The onsets share the error of HSE06's gap. In our tests on three rock-salt chalcogenides of divalent europium, HSE06's gap was 1 to 1.5 eV narrower than the measured one, and we have no test on its other compounds.", "The remaining notes are on the crystal's structure and ground state.", "r²SCAN can make the volume of a compound of divalent Eu 5% too small.", "r²SCAN puts europium's filled 4f states too high, so the real gap may be much wider than r²SCAN's.", "The ground state's two gaps alone don't show whether spin–orbit coupling has inverted the bands.", "With spin–orbit coupling a gap in r²SCAN is usually too narrow, unless the bands are inverted, so it needn't be nearer the real one than the gap without.", "r²SCAN can choose the wrong magnetic order, or give one to a crystal that really has none."], "caution": "Some of these results are doubtful; see the notes after them.", "values": {"refractive_index_at_long_wavelengths": 2.35, "electronic_permittivity": 5.52, "refractive_index_at_589_nm": 2.5, "refractive_index_at_589_nm_by_polarisation": {"across c": 2.51, "along c": 2.48}, "birefringence_at_long_wavelengths": 0.015, "birefringence_at_589_nm": 0.027, "abbe_number": null, "onset_of_direct_absorption_at_1_per_μm_eV": 2.7, "onset_above_band_gap_eV": 0.57, "onset_of_direct_absorption_at_10_per_μm_eV": 2.92, "direct_absorption_at_589_nm_per_μm": 0, "efficiency_of_an_ideal_solar_cell_0.5_μm_thick_by_direct_absorption_percent": 10.8}, "structure": {"cell": {"a": 4.415, "c": 9.727}, "sites": [["Ag", "2c", 0.5, 0, 0], ["Ba", "1a", 0, 0, 0.3666], ["Eu", "1b", 0.5, 0.5, 0.6508], ["Te", "1a", 0, 0, 0.8079], ["Te", "1b", 0.5, 0.5, 0.1936], ["F", "2c", 0.5, 0, 0.5195]], "relaxed_in": "r²SCAN", "starting_structure": "a calculated one from the Open Quantum Materials Database"}, "ground_state": {"method": "r²SCAN", "program": "dft", "energy_above_hull_meV_per_atom": 19, "magnetic_order": "ferromagnetic", "kind_of_order_is_decided_in_this_method": false}, "notes_on_the_results": {"notes": ["Spin–orbit coupling takes much of r²SCAN's gap, so this spectrum, which lacks it, may be far from the real one.", "Every transition is moved up by 1.59 eV, which makes the least direct gap 2.15 eV, as in HSE06. That is also its band gap, to within 0.02 eV.", "The transition across r²SCAN's least direct gap, at Γ, is weak: its Kane energy 2|p|²/m is 0.09 eV, as a mean over polarisations (0.13 across c and 0.00 along c). That is summed over the 2 transitions within about 0.03 eV of the lowest. The first transition at that point whose mean Kane energy is 1 eV or more lies 1.30 eV higher.", "Direct absorption that is under 1 per μm, but can still matter in a thick piece, begins at the least direct gap of 2.15 eV.", "Some polarisation reaches 1 per μm at 2.64 eV, and at 2.77 eV all of them do, a spread of 0.13 eV. By axis, it is first reached at 2.64 eV across c and 2.77 eV along c.", "Up to 9 eV, the mean ε₂, smoothed by 0.1 eV, has peaks of 1.9 at 3.0 eV and 12 at 5.9 eV.", "The mean index rises by 0.1493 from 656 to 486 nm, for an Abbe number of 10.1, which doesn't count, since the crystal absorbs at or near those wavelengths.", "Sunlight (AM1.5G) offers 11.8 mA/cm² above the band gap of 2.14 eV, of which a film 500 nm thick on a mirror, with no reflection at its front, absorbs 6.5. With only the radiative loss of a perfect absorber with that gap, a film's efficiency would be 10.8%. That is as uncertain as the absorption near the edge.", "The shift exceeds the gap that it corrects, so the strength of the absorption near the edge is uncertain. Where that absorption is strong, the index is uncertain too, even at long wavelengths. In a magnet one shift for all transitions is crude, and those within an ion's own shell, which colour many such crystals, are missing. If p, d or f levels of Te form a band edge, spin–orbit coupling mixes them, which can brighten a weak or forbidden transition, though not one that parity forbids, and can shrink the spread between polarisations. r²SCAN misplaces the f levels of Eu, so the transitions from or to them are unreliable.", "The remaining notes are on the crystal's structure and ground state.", "Going by its formulas, the lowest mixture of competing phases holds more trivalent Eu than the crystal does. r²SCAN binds that ion too weakly, and so puts the crystal too low against that mixture.", "The magnetic order is undecided, since the lowest states are too close to rank with confidence.", "The gap depends on the order: in r²SCAN and on the same k-points, another state, with opposed spins and no net moment, has a gap that is 0.11 eV wider."]}, "run_times": {"this_property": ["HSE06 single point with band energies (8 atoms, 75 k-points, bands at 5 k-points, spin-polarised): 43 s on 16 vCPUs (Intel Xeon).", "r²SCAN single point with independent-particle optics (8 atoms, 216 k-points, 112 bands, k·p interpolation between the k-points, spin-polarised): 3.2 min on 4 vCPUs (Intel Xeon).", "r²SCAN single point with independent-particle optics (8 atoms, 216 k-points, 1 k-point for the optics, 30 empty bands, spin-polarised): 2.9 min on 4 vCPUs (Intel Xeon).", "Together these used 36 vCPU-minutes."]}}